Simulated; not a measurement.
{"formula": "Cs2CuSbBr6", "space_group": "Fm-3m", "property": "Bader charges", "method": {"name": "r²SCAN+rVV10, with Bader's analysis of the density", "program": "our DFT code", "known_error": "In our tests on over 100 crystals, our DFT code's and VASP's mean charges of an element differed by 0.01 e in the median, and by about 0.3 e at most, in perchlorates, where our DFT code's match a calculation with all the electrons."}, "notes": ["A Bader charge is not an oxidation state: in a salt it's usually smaller, and in an alloy it also counts how the atoms share the space.", "Our own script averages the atoms' charges, and gives any maximum of the density on a bond between two like atoms of a non-metal or metalloid to those atoms.", "The values leave out spin–orbit coupling.", "The remaining notes are on the crystal's structure and ground state.", "r²SCAN binds monovalent Cu in halides too weakly against divalent Cu and the metal, by 0.3 to 0.5 eV for each Cu atom in our tests against measurement. So it makes the real CuCl, CuBr and CuI unstable, and halides with less Cu too stable.", "r²SCAN+rVV10 puts Cu's and Ag's filled d levels too high, so such a compound's gap is typically 1 to 2 eV too narrow, and can close."], "structure": {"cell": {"a": 10.853}, "sites": [["Cs", "8c", 0.25, 0.25, 0.25], ["Cu", "4a", 0, 0, 0], ["Sb", "4b", 0.5, 0.5, 0.5], ["Br", "24e", 0.2413, 0, 0]], "relaxed_in": "r²SCAN+rVV10", "starting_structure": "a calculated one from the Alexandria database"}, "values": {"mean_charges_e": {"Cs": 0.86, "Cu": 0.65, "Sb": 1.33, "Br": -0.62}, "mean_basin_volumes_Å3": {"Cs": 37.7, "Cu": 12.6, "Sb": 20.6, "Br": 35.2}}, "ground_state": {"method": "r²SCAN+rVV10", "program": "our DFT code", "energy_above_hull_meV_per_atom": 18, "magnetic_order": "none"}, "run_times": {"this_property": ["Our DFT code, r²SCAN+rVV10 single point with Bader charges (10 atoms, 5×5×5 k-mesh): 21 s on 4 vCPUs (Intel Xeon)."]}}